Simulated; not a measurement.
{"formula": "TlFe2Se2", "space_group": "Cmcm", "property": "surface energy and band edges", "of": {"face": "(1 1 0)", "termination": "Se, with Tl at 0.80 Å beneath it as cut"}, "method": {"name": "r²SCAN on a slab", "program": "dft", "known_error": "Magnets with a gap are untested, and on ten faces of other crystals ionisation energies were on average 0.8 eV too low in r²SCAN and 0.4 eV off in HSE06, and up to 1.7 and 1.1 too low."}, "notes": ["The slab was started in the crystal's magnetic order, and no other was tried at the face.", "The band edges given are the crystal's own.", "The surface stress is rough: in our test on one face of a metal, it went from 0.8 to 1.9 N/m with the mesh and the thickness.", "The moments are sizes, for each element's outermost atoms, however deep those lie. Each is within a sphere whose radius is about 0.4 of its atom's shortest bond, so a change in that bond at the face changes the value by that alone.", "The cut breaks 9.5 Fe–Se (2.49 Å) and 9.5 Tl–Se (3.41 to 3.50 Å) bonds per nm², besides 4.7 Fe–Fe (3.03 Å) contacts, for the two new faces together.", "The slab's atoms weren't shaken in DFT, so any distortion that orders the orbitals at the face may have been missed. In our tests with a U on six faces whose ions have a choice of orbitals, shaking lowered two surface energies, by 12 and 23%.", "The slab is bare and stoichiometric. A learned potential (PET-OMat) chose its cut and starting positions, from which r²SCAN relaxed it, with its middle held. A reconstruction may have been missed.", "The remaining notes are on the crystal's structure and ground state.", "The ground state's band edges weren't searched for again with spin–orbit coupling, so its gap with that may be too wide. The ground state's two gaps alone don't show whether spin–orbit coupling has inverted the bands.", "In square sheets of Fe in tetrahedra, r²SCAN gives moments that are too large, and often a gap. Real crystals with such sheets are mostly metals, with smaller moments or, as in FeSe and LiFeAs, no magnetic order.", "r²SCAN can choose the wrong magnetic order, or give one to a crystal that really has none.", "r²SCAN puts the magnetic metals Cr, Fe and Co too low in energy beside many of their compounds, so this crystal's energy above the hull may be too high."], "caution": "Some of these results are doubtful; see the notes after them.", "structure": {"cell": {"a": 5.534, "b": 14.499, "c": 5.436}, "sites": [["Tl", "4c", 0, 0.2464, 0.25], ["Fe", "8e", 0.2264, 0, 0], ["Se", "4c", 0, 0.5989, 0.25], ["Se", "4c", 0, 0.8839, 0.25]], "relaxed_in": "r²SCAN", "starting_structure": "a calculated one from the Materials Project", "slab": {"atoms": 120, "thickness_A": 31.0, "surface_cell": {"a": 7.76, "b": 10.87, "gamma": 90.0}}}, "values": {"surface_energy_J_per_m2": 0.59, "ionisation_energy_eV": 4.01, "electron_affinity_eV": 3.78, "work_function_eV": 4.0, "gap_at_face_eV": 0.0, "tensile_surface_stress_averaged_over_directions_N_per_m": 0.6, "outer_atoms_move_out_from_slab_middle_A": {"Se": 0.14}, "moment_within_spheres_of_topmost_atoms_μB": {"Fe": 3.12}, "their_moment_within_spheres_in_the_crystal_μB": {"Fe": 3.04}}, "ground_state": {"method": "r²SCAN", "program": "dft", "energy_above_hull_meV_per_atom": 26, "magnetic_order": "antiferromagnetic", "kind_of_order_is_decided_in_this_method": false}, "notes_on_the_results": {"notes": ["The slab has next to no gap. That may be because its faces have states of their own, but also because its d or f electrons have filled other orbitals than in the crystal, so all its values are doubtful.", "HSE06 wasn't run on this slab, and so gives no band edges, but it gives the crystal a gap of 1.01 eV.", "The values leave out spin–orbit coupling, which takes the crystal's gap from 0.22 to 0.20 eV, and can move both band edges. If it inverts the bands, the real face may have states that cross the gap.", "The remaining notes are on the crystal's structure and ground state.", "The crystal's relaxation began in space group I4/mmm with 5 atoms in the primitive cell, and didn't keep that symmetry.", "The magnetic order is undecided, since the states that were compared may fill their orbitals differently."]}, "run_times": {"this_property": ["The learned potential PET-OMat, first guess at the structure, which DFT may not use (20 atoms): 12 s on 4 vCPUs (AMD EPYC).", "The learned potential PET-OMat, screening and relaxations of candidate slabs, 4 runs: from 2.5 min (at most 96 atoms, 1 face) to 5.1 min (at most 96 atoms, 9 faces) on 16 vCPUs (Intel Xeon), summing to 16 min.", "r²SCAN relaxation in a fixed cell, 6 runs (spin-polarised, cell with vacuum): from 29 s (40 atoms, 10 k-points, 5 steps) to 22 min (80 atoms, 9 k-points, 12 steps) on 16 vCPUs, summing to 64 min.", "r²SCAN single point, 11 runs (spin-polarised): from 33 s (20 atoms, 90 k-points) to 12 min (120 atoms, 12 k-points, cell with vacuum) on 16 vCPUs, summing to 34 min.", "r²SCAN single point with band energies, 4 runs (spin-polarised): from 18 s (20 atoms, 50 k-points, bands at 1 k-point) to 44 min (120 atoms, 12 k-points, bands at 17 k-points, cell with vacuum) on 16 vCPUs, summing to 57 min.", "r²SCAN single point with band energies (20 atoms, 18 k-points, bands at 1 k-point, spin-polarised): 39 s on 4 vCPUs (Intel Xeon).", "HSE06 single point with band energies (20 atoms, 18 k-points, bands at 4 k-points, spin-polarised): 2.2 min on 16 vCPUs (Intel Xeon).", "HSE06 single point, 2 runs (spin-polarised, cell with vacuum): 20 min (40 atoms, 6 k-points) and 24 min (60 atoms, 4 k-points) on 16 vCPUs (Intel Xeon).", "Together these used 58 vCPU-hours.", "These runs were for 3 cuts of its faces together."]}}